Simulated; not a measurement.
{"formula": "LiVFeSi", "space_group": "F-43m", "property": "band gap", "method": {"name": "HSE06, without phonons or spin–orbit coupling, but for the values that name the coupling", "program": "dft", "known_error": "In our tests on eight compounds of Cr, Fe, Co or Ni without moments, HSE06's gap was always wider than the measured one, by 0.5 to 2.3 eV, about as much as it lay above plain r²SCAN's."}, "notes": ["The remaining notes are on the crystal's structure and ground state.", "r²SCAN puts the magnetic metals Cr, Fe and Co too low in energy beside many of their compounds, so one that has been made can seem unstable, most of all where that element is among its competing phases."], "values": {"band_gap_eV": 1.18, "gap_type": "indirect", "valence_top_at": "L", "conduction_bottom_at": "X", "least_direct_gap_eV": 1.76, "least_direct_gap_at": "W", "band_gap_with_spin_orbit_eV": 1.17}, "structure": {"cell": {"a": 5.582}, "sites": [["Li", "4a", 0, 0, 0], ["V", "4c", 0.25, 0.25, 0.25], ["Fe", "4b", 0.5, 0.5, 0.5], ["Si", "4d", 0.75, 0.75, 0.75]], "relaxed_in": "r²SCAN", "starting_structure": "a calculated one from the Open Quantum Materials Database"}, "ground_state": {"method": "r²SCAN", "program": "dft", "energy_above_hull_meV_per_atom": 47, "band_gap_eV": 0.58, "magnetic_order": "none"}, "notes_on_the_results": {"notes": ["The gap with spin–orbit coupling is HSE06's, less the 0.01 eV that the coupling takes from the gap in r²SCAN on this structure."]}, "run_times": {"this_property": ["HSE06 single point with band energies (4 atoms, 7×7×7 k-mesh, bands at 7 k-points): 11 s on 16 vCPUs (Intel Xeon).", "r²SCAN+SOC single point with band energies (4 atoms, 7×7×7 k-mesh, with a search for the band edges over many further k-points): 9 s on 4 vCPUs (Intel Xeon).", "Together these used 3.5 vCPU-minutes.", "Of these, the runs added for a study of the band edges with spin–orbit coupling (methods run: r²SCAN+SOC) used 36 vCPU-seconds.", "A calculation may also rest on runs that weren't added for it."]}}